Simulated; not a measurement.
{"formula": "C16H10BrFO", "space_group": "P-1", "property": "spin–orbit splittings at the band edges", "method": {"name": "r²SCAN with spin–orbit coupling", "program": "dft", "known_error": "In our tests on 11 semiconductors with no atom heavier than tellurium, r²SCAN's split-off energies were typically 5% under the measured ones (in Carrier and Wei, arXiv:cond-mat/0403409), while its gaps are usually too narrow, and its spin splittings have had only one test against measurement (Sakano et al., arXiv:1205.3005)."}, "notes": ["The bands, and so the gap, were made self-consistent with spin–orbit coupling, with no atom moved.", "The crystal has an inversion, which with time reversal keeps every level twofold, so no band's spins are split.", "Coordinates of k are in the reciprocal axes of the conventional cell.", "The remaining notes are on the crystal's structure and ground state.", "In a crystal of molecules, the gap in r²SCAN+rVV10 was typically 35 to 45% narrower than by G₀W₀ in our tests."], "structure": {"cell": {"a": 7.2, "b": 7.196, "c": 13.059, "alpha": 102.77, "beta": 96.43, "gamma": 111.96}, "sites": [["C", "2i", 0.0026, 0.1432, 0.3227], ["C", "2i", 0.0591, 0.8681, 0.7838], ["C", "2i", 0.0471, 0.6782, 0.1857], ["C", "2i", 0.0815, 0.1655, 0.1493], ["C", "2i", 0.0911, 0.6829, 0.2923], ["C", "2i", 0.2021, 0.7017, 0.1294], ["C", "2i", 0.208, 0.1917, 0.3611], ["C", "2i", 0.2847, 0.2094, 0.1895], ["C", "2i", 0.2865, 0.7086, 0.3426], ["C", "2i", 0.3099, 0.2185, 0.4711], ["C", "2i", 0.3126, 0.7093, 0.4542], ["C", "2i", 0.3507, 0.2244, 0.2958], ["C", "2i", 0.3962, 0.7269, 0.1748], ["C", "2i", 0.4379, 0.7293, 0.2813], ["C", "2i", 0.4416, 0.7288, 0.643], ["C", "2i", 0.4724, 0.7373, 0.5308], ["H", "2i", -0.0258, 0.6714, 0.3393], ["H", "2i", 0.0318, 0.1586, 0.0667], ["H", "2i", 0.1026, 0.3413, 0.8532], ["H", "2i", 0.1039, 0.888, 0.6243], ["H", "2i", 0.2168, 0.9014, 0.8171], ["H", "2i", 0.1701, 0.6818, 0.4823], ["H", "2i", 0.3299, 0.575, 0.6424], ["H", "2i", 0.386, 0.8441, 0.6799], ["H", "2i", 0.4119, 0.2525, 0.6815], ["H", "2i", 0.5111, 0.7421, 0.1266], ["O", "2i", 0.2226, 0.2076, 0.5467], ["Br", "2i", 0.4746, 0.2474, 0.0977], ["F", "2i", 0.1634, 0.7014, 0.0258]], "relaxed_in": "r²SCAN+rVV10", "starting_structure": "a measured one from the Crystallography Open Database"}, "values": {"r²SCAN_gap_without_the_coupling_eV": 2.36, "r²SCAN_gap_with_the_coupling_eV": 2.36, "valence_top_at": "near k = (0.08, −0.25, 0.37)", "conduction_bottom_at": "zone-boundary point k = (0.5, −0.5, 0)", "valence_spin_splitting_meV": 0, "valence_spin_splitting_coefficient_α_eV_Å": 0, "conduction_spin_splitting_meV": 0, "conduction_spin_splitting_coefficient_α_eV_Å": 0}, "ground_state": {"method": "r²SCAN+rVV10", "program": "dft", "energy_above_hull_meV_per_atom": 229, "magnetic_order": "none"}, "notes_on_the_results": {"notes": ["Without the coupling, neither edge is a threefold level that lies clear of the other bands, so no split-off energy is given.", "The remaining notes are on the crystal's structure and ground state.", "Its volume ends 7% smaller than in the measured structure from which it began. The calculation leaves out thermal and zero-point expansion."]}, "run_times": {"this_property": ["r²SCAN single point, 2 runs (58 atoms): 5 s (18 k-points) and 28 s (80 k-points) on 16 vCPUs.", "r²SCAN single point with band energies, 3 runs (58 atoms, 18 k-points): from 7 s (bands at 30 k-points) to 18 s (bands at 52 k-points) on 16 vCPUs, summing to 38 s.", "r²SCAN+SOC single point with band energies (58 atoms, 18 k-points, with a search for the band edges over many further k-points): 15 s on 16 vCPUs (AMD EPYC).", "Together these used 23 vCPU-minutes."]}}